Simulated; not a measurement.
{"formula": "C3H11N6O3PS2", "space_group": "P-1", "property": "refractive index and optical absorption", "method": {"name": "r²SCAN+rVV10 by independent particles, moved to HSE06's gap, without excitons, local fields, phonons or spin–orbit coupling", "program": "dft", "known_error": "In our tests on three crystals of molecules or rare-gas atoms the refractive index was 6 to 9% too high, partly because their relaxed cells are denser than the measured ones."}, "notes": ["Local fields, which are strong in a molecule or a molecular ion, would lower the index most along its bonds, and can halve the birefringence, though they hardly changed a carbonate's.", "The onsets rest on HSE06's gap, which is too narrow in such crystals, and leave out excitons, which lower a real edge and so take back much of that error, or reverse it. In our two tests, that gap lay 0.3 and 0.4 eV above the measured edge of absorption.", "Coordinates of k are in the reciprocal axes of the conventional cell.", "The remaining notes are on the crystal's structure and ground state.", "In a crystal of molecules, the gap in r²SCAN+rVV10 was typically 35 to 45% narrower than by G₀W₀ in our tests."], "structure": {"cell": {"a": 4.863, "b": 9.792, "c": 11.898, "alpha": 70.41, "beta": 86.43, "gamma": 79.7}, "sites": [["C", "2i", 0.0973, 0.2576, 0.0864], ["C", "2i", 0.1386, 0.588, 0.2251], ["C", "2i", 0.2612, 0.4887, 0.6461], ["H", "2i", 0.0589, 0.5831, 0.7662], ["H", "2i", 0.0878, 0.909, 0.9178], ["H", "2i", 0.1515, 0.1448, 0.9664], ["H", "2i", 0.3434, 0.7956, 0.7532], ["H", "2i", 0.2838, 0.7672, 0.2295], ["H", "2i", 0.3159, 0.4193, 0.072], ["H", "2i", 0.316, 0.1933, 0.2861], ["H", "2i", 0.4175, 0.9229, 0.6287], ["H", "2i", 0.3944, 0.3405, 0.9599], ["H", "2i", 0.4158, 0.3766, 0.5358], ["H", "2i", 0.477, 0.7431, 0.6401], ["P", "2i", 0.1549, 0.2145, 0.6776], ["O", "2i", -0.0219, 0.2652, 0.1825], ["O", "2i", 0.3234, 0.5548, 0.1586], ["O", "2i", 0.4055, 0.5859, 0.6037], ["N", "2i", 0.0696, 0.4961, 0.7346], ["N", "2i", 0.0348, 0.1644, 0.035], ["N", "2i", 0.1297, 0.7046, 0.2634], ["N", "2i", 0.2825, 0.372, 0.6072], ["N", "2i", 0.2896, 0.3423, 0.0357], ["N", "2i", 0.4857, 0.8172, 0.6836], ["S", "2i", 0.0551, 0.1313, 0.5609], ["S", "2i", 0.4057, 0.0811, 0.8112]], "relaxed_in": "r²SCAN+rVV10", "starting_structure": "a calculated one from the Materials Cloud three-dimensional crystals database, as copied in the data set Massive Atomic Diversity"}, "values": {"refractive_index_at_long_wavelengths": 1.76, "electronic_permittivity": 3.1, "refractive_index_at_589_nm": 1.79, "refractive_index_at_589_nm_by_polarisation": {"at 51° from a": 1.71, "at 42° from a": 1.8, "at 33° from b": 1.87}, "birefringence_at_long_wavelengths": 0.159, "birefringence_at_589_nm": 0.166, "abbe_number": 34, "onset_of_direct_absorption_at_1_per_μm_eV": 4.84, "onset_above_band_gap_eV": 0.08, "onset_of_direct_absorption_at_10_per_μm_eV": 5.24, "direct_absorption_at_589_nm_per_μm": 0, "efficiency_of_an_ideal_solar_cell_0.5_μm_thick_by_direct_absorption_percent": 0.0}, "ground_state": {"method": "r²SCAN+rVV10", "program": "dft", "energy_above_hull_meV_per_atom": 54, "magnetic_order": "none"}, "notes_on_the_results": {"notes": ["Every transition is moved up by 0.86 eV, which makes the least direct gap 4.82 eV, as in HSE06. The band gap in HSE06 is 4.75 eV, and without phonons nothing is absorbed between the two.", "The transition across r²SCAN+rVV10's least direct gap, at the zone-boundary point k = (0, 0.5, 0), is forbidden or nearly so: its Kane energy 2|p|²/m is under 0.01 eV. The first transition at that point whose mean Kane energy is 1 eV or more lies 1.76 eV higher.", "Some polarisation reaches 1 per μm at 4.82 eV, and at 5.18 eV all of them do, a spread of 0.36 eV. The first polarisation lies at 55° from a and the last at 34° from c, 85° apart.", "Up to 12 eV, the mean ε₂, smoothed by 0.1 eV, has peaks of 1.1 at 5.7 eV, 3.8 at 6.9 eV, 3.9 at 8.2 eV and 3.3 at 9.9 eV."]}, "run_times": {"this_property": ["HSE06 single point with band energies (52 atoms, 12 k-points, bands at 4 k-points): 32 s on 16 vCPUs (Intel Xeon).", "r²SCAN+rVV10 single point with independent-particle optics (52 atoms, 36 k-points, 18-point k-mesh for the optics, 215 bands, k·p interpolation between the k-points): 58 s on 16 vCPUs (Intel Xeon).", "r²SCAN+rVV10 single point with independent-particle optics (52 atoms, 36 k-points, 1 k-point for the optics, 79 empty bands): 39 s on 16 vCPUs (Intel Xeon).", "Together these used 34 vCPU-minutes."]}}